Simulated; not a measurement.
{"formula": "YFeO3", "space_group": "Pnma", "property": "the optical frequencies, with the atoms that move in each", "method": {"name": "lattice dynamics at Γ, starting from the crystal as relaxed in rev-vdW-DF2", "program": "VASP 6.6.1", "run_in": "rev-vdW-DF2", "as_run": ["VASP calculated the vibrations at Γ from displacements in rev-vdW-DF2, for the relaxed crystal, in its magnetic order."], "in_general": "The harmonic frequencies at the zone centre of the primitive cell are calculated in the ground state's own method and magnetic order, for a metal or an insulator. They leave out the longitudinal shift, anharmonicity and the rest of the zone, so they can't show that a crystal is stable. Against 15 or more crystals' measurements, r²SCAN's and HSE06's highest frequency was typically 2 or 3% off, more if soft. Our DFT code gives the force constants, or VASP the forces on displaced atoms, from which our own scripts take them. The scripts impose the crystal's symmetry and the acoustic sum rule, and find the modes."}, "notes": ["VASP calculated the vibrations at Γ from displacements in rev-vdW-DF2, for the relaxed crystal, in its magnetic order."], "values": {"lowest_optical_vibration_at_Γ_in_cm⁻¹": 86, "highest_vibration_at_Γ_without_the_longitudinal_shift_in_cm⁻¹": 556}, "structure": {"cell": {"a": 5.631, "b": 7.57, "c": 5.252}, "sites": [["Y", "4c", 0.0725, 0.25, 0.4807], ["Fe", "4a", 0, 0, 0], ["O", "4c", 0.4597, 0.25, 0.6127], ["O", "8d", 0.1936, 0.5573, 0.6912]], "relaxed_in": "rev-vdW-DF2", "starting_structure": "a measured one from the Crystallography Open Database"}, "notes_on_the_results": {"notes": ["Optical vibrations at Γ in cm⁻¹, each with the element that has the largest share of its kinetic energy: 86 (60% Y), 103 (60% Y), 114 (56% Y), 140 (94% Y), 143 (89% Fe), 145 (94% Y), 149 (71% O), 153 (62% Fe), 158 (90% Y), 170 (71% Y), 173 (79% Y), 173 (83% Fe), 176 (71% Fe), 191 (43% Fe), 199 (52% O), 200 (53% O), 210 (95% Y), 212 (83% Fe), 224 (52% O), 260 (71% Fe), 261 (80% O), 266 (79% O), 274 (87% Fe), 276 (72% Fe), 280 (63% Fe), 296 (65% O), 304 (95% O), 307 (91% O), 322 (98% O), 322 (90% O), 327 (88% O), 328 (41% Fe), 331 (98% O), 339 (81% O), 343 (62% Fe), 345 (96% O), 350 (100% O), 358 (100% O), 375 (96% O), 381 (84% O), 408 (89% O), 419 (96% O), 451 (100% O), 460 (95% O), 462 (98% O), 477 (98% O), 479 (99% O), 491 (99% O), 494 (98% O), 496 (94% O), 507 (98% O), 512 (89% O), 517 (100% O), 521 (96% O), 522 (97% O), 532 (100% O), 556 (100% O). In a polar crystal these are the transverse frequencies.", "Each element's frequency in cm⁻¹, if one of its atoms moved in every primitive cell, all in step, with the other atoms held, as a root mean square over sites and directions: Y 190, Fe 235 and O 396. The root mean square of all the frequencies at Γ, with the three acoustic ones as zero, is 335 cm⁻¹."]}, "run_times": {"this_calculation": ["VASP, rev-vdW-DF2 forces in one displaced cell for Γ phonons, 20 runs (20 atoms, 180 k-points, spin-polarised): 26 to 49 min each on 16 vCPUs, summing to 12 h."]}}